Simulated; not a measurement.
{"formula": "NaBaCuO2", "space_group": "P2/c", "property": "relaxed structure and formation energy", "method": {"name": "r²SCAN", "program": "dft", "known_error": "On oxides and halides in our tests, it missed measured formation enthalpies by 0.07 eV per atom and volumes by 1% on average. Its competing phases and elements may have used any of our builds. Put on one zero, their energies agreed within 0.13 meV per atom in nine of ten, but about one magnetic run in fifty ended in another state."}, "notes": ["A learned potential took the relaxation's first steps, and DFT finished it. No distortion of lower symmetry was looked for, except any that an order of spins or orbitals brings, so the crystal may be unstable against one.", "The hull is built from a list of measured and predicted phases of these elements, in the same method. Most of those were relaxed by a learned potential and then loosely by DFT, which in a few left the potential's cell as it was.", "In our tests the cohesive energies of 22 transition metals missed by 0.4 eV per atom on average, and a compound carries its elements' errors in proportion.", "The formation energy is relative to bcc Na, bcc Ba, fcc Cu and O₂ molecules.", "Our list of phases has no other structure of this formula, so none was compared.", "r²SCAN binds monovalent Cu in oxides too weakly against divalent Cu and the metal, by about 0.1 eV for each Cu atom in our test against measurement. So it makes Cu₂O unstable against CuO and Cu, though the real one is stable.", "r²SCAN puts Cu's and Ag's filled d levels too high, so such a compound's gap is typically 0.8 to 1.5 eV too narrow, and can close."], "values": {"formation_energy_eV_per_atom": -1.731, "energy_above_hull_meV_per_atom": 35, "cohesive_energy_eV_per_atom": 4.27, "band_gap_eV": 2.63, "gap_is_direct": true, "least_direct_gap_eV": 2.63, "density_g_per_cm3": 5.06, "volume_Å3_per_atom": 16.78, "magnetic_order": "none", "dimensions_of_bonding": 3, "is_polar": false, "nearest_neighbours_Å": {"Cu–O": 1.81, "Na–O": 2.42, "Ba–O": 2.72}, "neighbours": {"Na": "4 O (2 at 2.42 and 2 at 2.47 Å) [NaO₄, with angles of 93, 108, 125 and 134°]", "Ba": "6 O (2 at 2.72, 2 at 2.79 and 2 at 2.84 Å) [BaO₆ octahedron, angles 80 to 100°]", "Cu": "2 O at 1.81 Å (180° apart)", "O": "1 Cu at 1.81 Å, 2 Na at 2.42 and 2.47 Å and 3 Ba (1 at 2.72, 1 at 2.79 and 1 at 2.84 Å)"}, "shortest_distances_of_other_pairs_Å": {"Na–Cu": 2.66, "Na–Ba": 3.22, "Ba–Cu": 3.25, "Cu–Cu": 3.35, "Na–Na": 3.36, "Ba–Ba": 3.91}, "lowest_mixture_of_other_formulas": [{"formula": "NaCuO", "space_group": "I4/mmm", "share_of_atoms": 0.6, "formation_energy_eV_per_atom": -1.102, "structure_is_from": "the Materials Project"}, {"formula": "BaO", "space_group": "Fm-3m", "share_of_atoms": 0.4, "formation_energy_eV_per_atom": -2.759, "structure_is_from": "the Materials Project"}], "energy_above_that_mixture_meV_per_atom": 35}, "structure": {"cell": {"a": 5.955, "b": 4.301, "c": 6.703, "beta": 102.22}, "sites": [["Na", "2e", 0, 0.479, 0.25], ["Ba", "2f", 0.5, 0.7662, 0.25], ["Cu", "2a", 0, 0, 0], ["O", "4g", 0.2466, 0.258, 0.0433]], "relaxed_in": "r²SCAN", "before_relaxation": {"source": "a calculated one from the Alexandria database", "space_group": "P2/c", "cell": {"a": 6.035, "b": 4.352, "c": 6.821, "beta": 102.09}, "sites": [["Na", "2e", 0, 0.478, 0.25], ["Ba", "2f", 0.5, 0.7695, 0.25], ["Cu", "2a", 0, 0, 0], ["O", "4g", 0.2485, 0.2543, 0.0425]]}}, "notes_on_the_results": {"notes": ["Through its 4 O, Na shares edges with 2 Na and 2 Ba, and corners with 8 Ba. Through its 6 O, Ba shares edges with 2 Na and 6 Ba, and corners with 8 Na. That count leaves out Cu.", "No moments survive from a start with parallel spins.", "The band gap is direct, at Γ."]}, "run_times": {"relaxation_and_ground_state": ["The learned potential PET-MAD, first guess at the structure, which DFT may not use (10 atoms): 11 s on 4 vCPUs (AMD EPYC).", "r²SCAN single point, 2 runs (10 atoms): 12 s (54 k-points, spin-polarised) and 22 s (240 k-points) on 4 vCPUs (Intel Xeon).", "r²SCAN relaxation (10 atoms, 54 k-points, 4 steps): 22 s on 4 vCPUs (Intel Xeon).", "r²SCAN single point with band energies (10 atoms, 54 k-points, bands at 135 k-points): 12 s on 16 vCPUs (AMD EPYC).", "r²SCAN single point with band energies, 2 runs (10 atoms, 54 k-points): 16 s (bands at 10 k-points) and 22 s (bands at 32 k-points) on 4 vCPUs (Intel Xeon).", "Together these used 10 vCPU-minutes."]}}